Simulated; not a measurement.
{"formula": "Y6Ag5Bi", "space_group": "Immm", "property": "optical response and colour of a metal", "method": {"name": "r²SCAN", "program": "dft", "known_error": "In our tests on 21 metals, its reflectance near 633 nm missed the measured one by 4 percentage points in the median, but by 19 to 28 in copper, TiN and AuAl₂, and in an earlier test by 38 in VN."}, "notes": ["The spectrum is that of independent particles, without local fields or spin–orbit coupling. The free electrons' damping isn't calculated, but taken as 0.1 eV. The transitions between bands are smeared by 0.1 eV, and their lifetimes, which would smooth peaks and dips, are left out.", "A reflectance is a flat surface's at normal incidence, and the colour is that of its mirror reflection in daylight. They and ε are means over polarisations. The film is free-standing and has that mean ε, and the sunlight is AM1.5G. The sphere is far smaller than the wavelength, and a value for a range is a mean over photon energy.", "r²SCAN puts the filled d bands of Ag too high, so any transitions from them begin too low, in a true metal by some tenths of an eV.", "The lowest plasmon is taken as the first energy at which ε₁ rises through zero with an ε₂ under 2, or under 5 if that zero is sharp. The strongest peak of energy loss can lie far higher. Over 8 eV ε₁ often grazes zero, so the plasmon can be many eV wide, and another zero could have counted. Its energy hasn't been tested against measurement."], "structure": {"cell": {"a": 5.166, "b": 7.317, "c": 15.716}, "sites": [["Y", "4g", 0, 0.2399, 0], ["Y", "8l", 0, 0.2545, 0.3292], ["Ag", "2b", 0, 0.5, 0.5], ["Ag", "4i", 0, 0, 0.1661], ["Ag", "4j", 0.5, 0, 0.3256], ["Bi", "2c", 0.5, 0.5, 0]], "relaxed_in": "r²SCAN", "starting_structure": "a calculated one from the Alexandria database"}, "values": {"unscreened_plasma_energy_of_free_electrons_eV": 2.65, "least_unscreened_plasma_energy_over_polarisations_eV": 2.48, "polarisation_of_plasmon_and_onset": "along c", "lowest_plasmon_eV": 11.29, "interband_onset_eV": null, "reflectance_percent": {"450 nm": 40, "550 nm": 43, "633 nm": 49, "650 nm": 50}, "permittivity_at_633_nm": {"ε1": -1.9, "ε2": 12}, "interband_ε2": {"0.5 eV": 72, "0.75 eV": 35, "1 eV": 25, "1.25 eV": 17, "1.5 eV": 17, "2 eV": 12, "3 eV": 9.6, "5 eV": 5.1}, "plasmonic_quality_−ε1/ε2_at_633_nm": 0.15, "colour_CIELAB": {"L*": 72, "a*": 2, "b*": 5, "C*": 5}, "sunlight_absorbed_by_an_opaque_piece_percent": 47, "daylight_through_a_10_nm_film_percent": 37, "width_of_hyperbolic_range_eV": 0.0, "absorption_of_a_small_sphere_in_water_um2_per_um3": {"400 to 700 nm": 22, "700 to 1350 nm": 7.9}, "mean_interband_ε2_from_800_to_2500_nm": 29}, "ground_state": {"method": "r²SCAN", "program": "dft", "energy_above_hull_meV_per_atom": 58, "magnetic_order": "none"}, "notes_on_the_results": {"notes": ["The free electrons' plasma energy is 2.65 eV (2.6 along a, 2.5 along b and 2.9 along c). The plasmon is given for light polarised along c, where the crystal conducts best. That polarisation's ε₁ first rises through zero at 2.57 eV, but with an ε₂ of 8.6 that is too damped to count as a plasmon. The lowest zero that is sharp, or has little loss, is the plasmon at 11.29 eV.", "Up to 8 eV, the mean ε₂ of the transitions between bands has a local peak of 6.7 at 5.5 eV. For light polarised along c, the ε₂ of the transitions between bands is already over 1 at 0.3 eV, the lowest energy that is looked at, so no onset is given. A clear window, in which it stays under 1 just above the plasmon, is looked for only where the plasmon lies under 5 eV.", "At 633 nm, depending on the polarisation, it reflects 47% along a, 51% along b and 50% along c, a contrast of 3 points by the unrounded values.", "Between 0.5 and 5 eV, a small sphere of it in water absorbs with its most prominent peak at 4.52 eV, where its cross-section for each volume is 71 μm² per μm³ and ε is −1.0 + 5.4i. The sphere's plasmon needs ε₁ near −3.5 and a small ε₂.", "From 2.09 eV to 2.88 eV, ε₁ is negative for one polarisation and positive for another, and that is the widest of several such stretches. But to count as hyperbolic it has to be larger in size than ε₂ in both, and no such range is 0.05 eV wide. Within that stretch it comes nearest at 2.52 eV, where ε is 2.1 + 9.1i along a, −1.4 + 12i along b and −0.41 + 9.1i along c."]}, "run_times": {"this_property": ["r²SCAN single point with independent-particle optics (12 atoms, 192 k-points, 96-point k-mesh for the optics, 202 bands, k·p interpolation between the k-points): 2.4 min on 4 vCPUs (AMD EPYC)."]}}